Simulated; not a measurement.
{"formula": "Fr2SnAt2Cl2", "space_group": "I4/mmm", "property": "Mössbauer parameters", "of": {"nucleus": "119Sn"}, "method": {"name": "r²SCAN+rVV10", "program": "dft", "known_error": "In our tests its isomer shifts missed 27 measured ones by 0.12 mm/s on average, and its splittings were typically a quarter off, and too large for tin(II)."}, "notes": ["The parameters are for atoms at rest. Velocities are for the γ ray of 23.87 keV. The splitting has the sign of eQVzz, for the excited level's tabulated quadrupole moment Q of −132 mb (Stone, IAEA, INDC(NDS)-0833, 2021).", "The isomer shift is against CaSnO₃ or SnO₂, from the density at the nucleus by a straight line that is fitted to the measured shifts of 27 sites. How well it ranks similar crystals hasn't been tested.", "Spin–orbit coupling is left out, which can move the gradients at and beside Sn and At. In our tests it moved some heavy elements' by next to nothing, and Bi's in Bi₂Se₃ by over half.", "The remaining notes are on the crystal's structure and ground state.", "Nearly all the compounds of At and Fr from which the hull is built are copies of like elements' compounds, so a missing competing phase is likelier than usual.", "Spin–orbit coupling, left out unless a result names it, is strong in At. In our r²SCAN tests it raised four astatides' formation energies by 0.2 eV per At atom, lowered KAtF₄'s by as much, and narrowed the astatides' gaps by up to 0.9 eV.", "The gap in r²SCAN+rVV10 is typically 20 to 30% too narrow, by our tests.", "With spin–orbit coupling a gap in r²SCAN+rVV10 is usually too narrow, so it needn't be nearer the real one than the gap without."], "structure": {"cell": {"a": 5.63, "c": 19.291}, "sites": [["Fr", "4e", 0, 0, 0.3742], ["Sn", "2a", 0, 0, 0], ["At", "4e", 0, 0, 0.1682], ["Cl", "4c", 0, 0.5, 0]], "relaxed_in": "r²SCAN+rVV10", "starting_structure": "a guess, made by putting other elements into another crystal's structure, with its cell estimated from like compounds, by learned potentials and a fit to DFT's volumes"}, "values": {"sites": {"Sn": {"isomer_shift_mm_per_s": 4.1, "quadrupole_splitting_mm_per_s": 0.87, "Vzz_1e21_V_per_m2": -10.5, "asymmetry": 0, "Vzz_axis": "along c"}}}, "ground_state": {"method": "r²SCAN+rVV10", "program": "dft", "energy_above_hull_meV_per_atom": 0, "magnetic_order": "none"}, "notes_on_the_results": {"notes": ["By Löwdin's projections, Sn's valence shell holds 1.93 s and 1.54 p electrons, of which the p orbital along the axis of Vzz holds 0.62 electrons, and the two across it 0.46 each on average. These counts move charge from anions to cations, so they compare only between sites with like neighbours, and to about 0.03 electron. In our tests an imbalance of under 0.2 electron followed the gradient poorly. In a few test crystals an s electron was worth about +3.6 mm/s of shift, and a p electron −0.4."]}, "run_times": {"this_property": ["r²SCAN+rVV10 single point with electric field gradients (7 atoms, 147 k-points): 40 s on 4 vCPUs (Intel Xeon).", "r²SCAN+rVV10 single point (7 atoms, 147 k-points): 41 s on 4 vCPUs (Intel Xeon).", "Together these used 5.4 vCPU-minutes."]}}